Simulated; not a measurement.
{"formula": "Y6IrO12", "space_group": "R-3", "property": "refractive index and optical absorption", "method": {"name": "r²SCAN by independent particles, moved to HSE06's gap, without excitons, local fields, phonons or spin–orbit coupling", "program": "dft", "known_error": "We have no test on magnets, and in our tests on 54 other crystals with direct gaps over 1.2 eV, it missed the refractive index measured below the gap by 3% on average."}, "notes": ["Spin–orbit coupling, which is left out, may change the gap and this spectrum.", "The onsets share the error of HSE06's gap. In our one test on a magnet of a 4d or 5d metal HSE06's gap was about 2 eV wider than the measured one, and in 44 magnetic insulators of 3d metals it missed by 0.7 eV on average.", "The remaining notes are on the crystal's structure and ground state.", "With spin–orbit coupling a gap in r²SCAN is usually too narrow, so it needn't be nearer the real one than the gap without.", "The magnetic orders were compared without spin–orbit coupling, which is strong on Ir, and can change which is lowest.", "r²SCAN can choose the wrong magnetic order, or give one to a crystal that really has none."], "caution": "Some of these results are doubtful; see the notes after them.", "values": {"refractive_index_at_long_wavelengths": 2.19, "electronic_permittivity": 4.78, "refractive_index_at_589_nm": 2.42, "refractive_index_at_589_nm_by_polarisation": {"across c": 2.42, "along c": 2.43}, "birefringence_at_long_wavelengths": 0.041, "birefringence_at_589_nm": 0.033, "abbe_number": null, "onset_of_direct_absorption_at_1_per_μm_eV": 2.32, "onset_above_band_gap_eV": 0.12, "onset_of_direct_absorption_at_10_per_μm_eV": 2.43, "direct_absorption_at_589_nm_per_μm": 0, "efficiency_of_an_ideal_solar_cell_0.5_μm_thick_by_direct_absorption_percent": 15.6}, "structure": {"cell": {"a": 9.756, "c": 9.324}, "sites": [["Y", "18f", 0.0427, 0.2547, 0.6443], ["Ir", "3a", 0, 0, 0], ["O", "18f", 0.0325, 0.2241, 0.401], ["O", "18f", 0.0413, 0.1859, 0.8892]], "relaxed_in": "r²SCAN", "starting_structure": "a calculated one from the Alexandria database"}, "ground_state": {"method": "r²SCAN", "program": "dft", "energy_above_hull_meV_per_atom": 0, "magnetic_order": "antiferromagnetic"}, "notes_on_the_results": {"notes": ["Every transition is moved up by 1.13 eV, which makes the least direct gap 2.22 eV, as in HSE06. That is also its band gap, to within 0.02 eV.", "The transition across r²SCAN's least direct gap is forbidden or nearly so: its Kane energy 2|p|²/m is under 0.01 eV. No transition at that point up to 3.0 eV higher has a mean Kane energy of 1 eV.", "The polarisations' onsets lie close together: their spread, from where one reaches 1 per μm to where all do, is 0.06 eV.", "Up to 9 eV, the mean ε₂, smoothed, has peaks of 5.1 at 3.4 eV and 0.77 at 5.8 eV.", "The mean index rises by 0.0353 from 656 to 486 nm, for an Abbe number of 40.4, which doesn't count, since the crystal absorbs at or near those wavelengths.", "Sunlight (AM1.5G) offers 10.6 mA/cm² above the band gap of 2.20 eV, of which a film 500 nm thick on a mirror, with no reflection at its front, absorbs 8.9. With only the radiative loss of a perfect absorber with that gap, a film's efficiency would be 15.6%. That is as uncertain as the absorption near the edge.", "The shift exceeds the gap that it corrects, so the strength of the absorption near the edge is uncertain. Where that absorption is strong, the index is uncertain too, even at long wavelengths. In a magnet one shift for all transitions is crude, and those within an ion's own shell, which colour many such crystals, are missing. If p, d or f levels of Ir form a band edge, spin–orbit coupling mixes them, which can brighten a weak or forbidden transition, though not one that parity forbids.", "The order of its spins splits polarisations that the given structure makes alike, so the spread of the onsets is unsure, and the birefringence may owe something to that order.", "The remaining notes are on the crystal's structure and ground state.", "The ground state's band edges weren't searched for again with spin–orbit coupling, so its gap with that may be too wide.", "Without a U, the gap in r²SCAN of a compound with moments on an open d shell can be several times too narrow."]}, "run_times": {"this_property": ["HSE06 single point with band energies (38 atoms, 18 k-points, bands at 7 k-points, spin-polarised): 17 min on 32 vCPUs (Intel Xeon).", "r²SCAN single point with independent-particle optics, 2 runs (38 atoms, 80 k-points, spin-polarised): 85 s (1 k-point for the optics, 119 empty bands) and 76 min (181 empty bands) on 16 vCPUs (AMD EPYC).", "Together these used 30 vCPU-hours."]}}